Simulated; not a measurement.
{"formula": "CaIr3Ge2", "space_group": "P6/mmm", "property": "Mössbauer parameters", "of": {"nucleus": "193Ir"}, "method": {"name": "r²SCAN", "program": "dft", "known_error": "These runs use's own PAW data, which differ from the ground state's."}, "notes": ["Spin–orbit coupling is left out, which can move the gradients at and beside Ir. In our tests it moved some heavy elements' by next to nothing, and Bi's in Bi₂Se₃ by over half."], "structure": {"cell": {"a": 5.622, "c": 3.775}, "sites": [["Ca", "1a", 0, 0, 0], ["Ir", "3g", 0.5, 0, 0.5], ["Ge", "2c", "1/3", "2/3", 0]], "relaxed_in": "r²SCAN", "starting_structure": "a calculated one from the Alexandria database"}, "values": {"sites": {"Ir": {"isomer_shift_mm_per_s": -0.6, "quadrupole_splitting_mm_per_s": 1.84, "Vzz_1e21_V_per_m2": 11.9, "asymmetry": 0.13, "Vzz_axis": "along c"}}}, "ground_state": {"method": "r²SCAN", "program": "dft", "energy_above_hull_meV_per_atom": 59, "magnetic_order": "none"}, "notes_on_the_results": {"notes": ["The parameters are for atoms at rest. Velocities are for the γ ray of 73 keV. The splitting has the sign of eQVzz, for the ground level's tabulated quadrupole moment Q of +751 mb (Stone, IAEA, INDC(NDS)-0833, 2021).", "At Ir, a coarser mesh of k-points changes the quadrupole splitting by 0.11 mm/s.", "By Löwdin's projections in the DFT code, Ir's d orbitals hold 8.15 electrons, and dxy + dx²−y² − (dxz + dyz)/2 − dz² is −0.01, with z along the axis of Vzz. These counts move charge from anions to cations, so they compare only between sites with like neighbours, and to about 0.03 electron. A positive imbalance makes Vzz more positive, but uneven p orbitals, which aren't counted, often outweigh it.", "The isomer shift is against Ir metal, from the density at the nucleus by a straight line that is fitted to the measured shifts of 7 sites. So few sites make the known error itself unsure, and five of them are complex ions, which we calculated in salts of our own choice."]}, "run_times": {"this_property": ["r²SCAN single point with electric field gradients (6 atoms, 4,950 k-points): 67 s on 4 vCPUs (Intel Xeon).", "r²SCAN single point with electric field gradients on a coarser k-mesh as a check (6 atoms, 2,448 k-points): 22 s on 4 vCPUs (Intel Xeon).", "r²SCAN single point (6 atoms, 1,053 k-points): 11 s on 4 vCPUs (AMD EPYC).", "Together these used 6.7 vCPU-minutes."]}}